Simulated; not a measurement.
{"formula": "Mn3Fe2Nb(PO4)6", "space_group": "P1", "property": "magnetic ground state among collinear orders", "method": {"name": "r²SCAN+U (U = 1.7 eV on Mn and 2.5 eV on Fe)", "program": "dft", "known_error": "On oxides and halides with a U in our tests, it told rightly whether a magnet has a net moment or is an antiferromagnet in 158 of 184, missed measured ordered moments by 0.3 μB on average, and gave an order to 10 of 11 that really have none. Its competing phases and elements may have used any of our builds. Put on one zero, their energies agreed within 0.13 meV per atom in nine of ten, but about one magnetic run in fifty ended in another state."}, "notes": ["The moments are spins alone, and a site's is that within a sphere whose radius is about 0.4 of its atom's shortest bond.", "A label such as Mn3 counts that element's sites, in the structure's order.", "In our tests on oxides, the gap in r²SCAN with a U missed measured ones by 0.5 eV on average, and was about as often too wide as too narrow.", "With a U, an order of the d orbitals can distort a crystal far more than it really does."], "caution": "Some of these results are doubtful; see the notes after them.", "values": {"magnetic_order": "antiferromagnetic", "kind_of_order_is_decided_in_this_method": true, "net_moment_μB_per_formula_unit": 0.0, "site_moments_μB": {"Mn3": [3.31, -3.31], "Mn2": [3.32, -3.32], "Mn1": [3.34, -3.34], "Fe2": [3.45, -3.45], "Fe1": [3.43, -3.43], "O1": [0.04, -0.04], "O17": [0.05, -0.05], "O11": [0.04, -0.04], "O3": [0.04, -0.04], "O6": [0.06, -0.06], "O18": [0.05, -0.05]}, "list_of_orders": [{"order": "the ground state's order (spins opposed in none of the Fe1–Mn3 pairs at 2.93 Å, none of the Fe2–Mn1 pairs at 3.01 Å, all of the Mn2–Mn3 pairs at 4.42 Å, none of the Fe1–Mn1 pairs at 4.84 Å and none at 4.91 Å)", "energy_meV_per_magnetic_atom": -3.2}, {"order": "spins opposed in all of the Fe1–Mn3 pairs at 2.93 Å, none of the Fe2–Mn1 pairs at 3.01 Å, all of the Mn2–Mn3 pairs at 4.42 Å, all of the Fe1–Mn1 pairs at 4.84 Å and all at 4.91 Å", "energy_meV_per_magnetic_atom": -2.0}, {"order": "spins opposed in none of the Fe1–Mn3 pairs at 2.93 Å, none of the Fe2–Mn1 pairs at 3.01 Å, all of the Mn2–Mn3 pairs at 4.42 Å, none of the Fe1–Mn1 pairs at 4.84 Å and all at 4.91 Å", "energy_meV_per_magnetic_atom": -0.8}, {"order": "parallel spins", "energy_meV_per_magnetic_atom": 0}, {"order": "Fe opposed to Mn (spins opposed in all of the Fe1–Mn3 pairs at 2.93 Å, all of the Fe2–Mn1 pairs at 3.01 Å, none of the Mn2–Mn3 pairs at 4.42 Å, all of the Fe1–Mn1 pairs at 4.84 Å and all at 4.91 Å)", "energy_meV_per_magnetic_atom": 2.5}]}, "structure": {"cell": {"a": 8.238, "b": 8.514, "c": 8.633, "alpha": 60.82, "beta": 62.09, "gamma": 89.42}, "sites": [["Mn", "1a", 0, 0, 0], ["Mn", "1a", 0.1359, 0.6974, 0.5899], ["Mn", "1a", 0.5053, 0.4986, 0.9981], ["Fe", "1a", 0.0858, 0.378, 0.2552], ["Fe", "1a", 0.5721, 0.851, 0.2904], ["Nb", "1a", 0.6398, 0.211, 0.5767], ["P", "1a", 0.2921, 0.3951, 0.504], ["P", "1a", 0.317, 0.8092, 0.788], ["P", "1a", 0.3285, 0.1098, 0.074], ["P", "1a", 0.8146, 0.8793, 0.8067], ["P", "1a", 0.8187, 0.6064, 0.501], ["P", "1a", 0.8256, 0.3082, 0.0838], ["O", "1a", 0.0029, 0.4599, 0.8916], ["O", "1a", 0.0135, 0.6678, 0.4638], ["O", "1a", 0.126, 0.247, 0.7119], ["O", "1a", 0.1401, 0.0397, 0.107], ["O", "1a", 0.1425, 0.855, 0.9058], ["O", "1a", 0.2742, 0.4175, 0.3264], ["O", "1a", 0.3131, 0.6186, 0.9536], ["O", "1a", 0.3152, 0.2786, 0.0975], ["O", "1a", 0.3303, 0.5883, 0.4761], ["O", "1a", 0.3325, 0.7979, 0.6092], ["O", "1a", 0.3804, 0.962, 0.2192], ["O", "1a", 0.4829, 0.3412, 0.48], ["O", "1a", 0.4908, 0.1789, 0.8432], ["O", "1a", 0.4994, 0.9677, 0.6732], ["O", "1a", 0.6303, 0.7305, 0.923], ["O", "1a", 0.6368, 0.351, 0.117], ["O", "1a", 0.6545, 0.5326, 0.7176], ["O", "1a", 0.7833, 0.7581, 0.338], ["O", "1a", 0.8072, 0.1153, 0.1086], ["O", "1a", 0.8084, 0.9013, 0.9765], ["O", "1a", 0.8153, 0.0748, 0.6454], ["O", "1a", 0.8344, 0.4402, 0.4615], ["O", "1a", 0.8384, 0.2758, 0.2761], ["O", "1a", 0.9925, 0.8439, 0.6769]], "relaxed_in": "r²SCAN+U (U = 1.7 eV on Mn and 2.5 eV on Fe)", "starting_structure": "a calculated one from the Materials Project"}, "ground_state": {"method": "r²SCAN+U", "program": "dft", "energy_above_hull_meV_per_atom": 65}, "notes_on_the_results": {"notes": ["By their coarse meshes of k-points, the list's energies can be several meV off.", "The crystal's relaxation began in space group R3 with 36 atoms in the primitive cell, and didn't keep that symmetry.", "Spins are parallel out to 3.07 Å, and opposed in all of the Mn2–Mn3 pairs at 4.42 Å and in all of the Fe1–Mn2 pairs at 4.81 Å. The spins form (001) layers 1.8 to 2.6 Å apart, three up and three down.", "This is the lowest state found from 43 collinear starts. The list's distances and energies, per Mn or Fe atom, are from rougher runs with fewer k-points, on the structure relaxed from parallel spins. With the full k-points, and relaxed only where that promised a gain, this state lies 3.2 meV per Mn or Fe atom below parallel spins. Relaxing this order promised next to no gain, so its structure is the one to which the parallel start relaxed. The list leaves out further states, from −0.8 up.", "The electrons with a U may settle in several states, and this is the lowest that a search found in this cell. The orbitals with a U have less symmetry than the starting structure, and the atoms were free to follow. A run that starts from free atoms' orbitals, with high parallel spins, ends instead in a metal. That lies 7 meV per atom above the lowest state that a search of the orbitals finds, with both on a starting guess that a learned potential had relaxed and DFT hadn't."]}}